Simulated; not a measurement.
{"formula": "PdTeSe", "space_group": "Pmn2_1", "property": "orbital make-up of the electronic states", "method": {"name": "r²SCAN, with Löwdin's projections of the states", "program": "our DFT code", "known_error": "In our tests on 61 crystals, our DFT code and VASP agreed within 0.05 eV on a centre and 1 point on a share nine times in ten, but another choice of orbitals often changes a share by 10 to 60% of itself, and typically moves a centre by 0.1 eV, or by 0.3 for an early metal's d and 0.7 for a metal's p."}, "notes": ["Our DFT code projects the states on free atoms' orbitals, made orthogonal by Löwdin's method, and our own script averages over energy, so counts and shares are approximate.", "A shell's centre is the mean energy of the middle 80% of its filled states, over all its element's atoms, and its marks are the means around their 10% and 90% points. Its count includes its share of the bonds, so a formally empty shell has one too.", "Energies are from the Fermi level, and states are counted down to −12 eV, or −17 for Te 5s, Te 5p and Se 4p. A shell may have gaps between its marks, so its centre is a mean and needn't be a level. Weight in a distant band can pull a mark far out, and the centre too.", "Densities of states are of both spins, and are converged to about 5%, except beside narrow peaks and in dips. Those at the Fermi level are averaged over about 0.1 eV, so beside a steep edge they take in its tail.", "The rest of the states lies in shells that aren't named, such as most elements' outer s, or in no orbital, as between the atoms. Most metals' empty p shells aren't projected on, so their neighbours' counts and shares take in part of that weight.", "These states are calculated without spin–orbit coupling, which would split Se 4p and Te 5p."], "caution": "The crystal's structure or ground state is in some doubt; see the notes after the results.", "structure": {"cell": {"a": 4.019, "b": 5.236, "c": 6.659}, "sites": [["Pd", "2a", 0, 0.2411, 0], ["Te", "2a", 0, 0.4519, 0.379], ["Se", "2a", 0, 0.05, 0.6159]], "relaxed_in": "r²SCAN", "starting_structure": "a calculated one from the Alexandria database"}, "values": {"filled_shells": {"Pd 4d": {"electrons_per_atom": 9.1, "centre_eV": -3.45, "lower_mark_eV": -5.3, "upper_mark_eV": -1.7}, "Te 5s": {"electrons_per_atom": 1.9, "centre_eV": -12.08, "lower_mark_eV": -14.5, "upper_mark_eV": -6.6}, "Te 5p": {"electrons_per_atom": 3.9, "centre_eV": -4.19, "lower_mark_eV": -6.5, "upper_mark_eV": -1.2}, "Se 4p": {"electrons_per_atom": 4.4, "centre_eV": -4.02, "lower_mark_eV": -6.3, "upper_mark_eV": -1.2}}, "states_at_the_fermi_level_per_eV_per_atom": 0.44, "mean_states_per_eV_per_atom_in_ranges_from_the_fermi_level": {"−1.5 to 0 eV": 0.44, "−0.3 to 0 eV": 0.38, "0 to 0.3 eV": 0.57, "0 to 1.5 eV": 0.6}, "shares_at_the_fermi_level_percent": {"Te 5p": 37, "Pd 4d": 32, "Se 4p": 23, "Te 5s": 2, "the rest": 6}, "states_at_the_fermi_level_per_eV_per_atom_of_its_element": {"Pd 4d": 0.43, "Te 5s": 0.024, "Te 5p": 0.49, "Se 4p": 0.31}}, "ground_state": {"method": "r²SCAN", "program": "our DFT code", "energy_above_hull_meV_per_atom": 46, "magnetic_order": "none"}, "notes_on_the_results": {"notes": ["Within 1.5 eV of the Fermi level the density of states, per eV and atom and averaged over about 0.1 eV, is highest (0.77) at the upper end of that range. Within 1.5 eV of the Fermi level it is lowest (0.19) at −1.45 eV.", "The remaining notes are on the crystal's structure and ground state.", "Another structure of this formula, one from the Materials Project in space group P3m1, lies 39 meV per atom below the crystal."]}, "run_times": {"this_property": ["Our DFT code, r²SCAN single point with density of states (6 atoms, 378 k-points, 2,080-point k-mesh for the density of states): 38 s on 16 vCPUs (Intel Xeon)."]}}